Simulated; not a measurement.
{"step": "Mo((CH3)3CN)* → Mo* + (CH3)3CN*", "face": "Mo₃Si(110)", "about": "Part of a network of reactions for the thermal atomic layer deposition of Mo3Si on itself. The slab was cut from the crystal at rev-vdW-DF2's lattice (a = 4.891 Å), and is 6.7 Å thick, with its lowest 44% of atoms held and Si outermost. In rev-vdW-DF2 it had the lowest surface energy of 15 endings of 5 low-index faces that aren't polar, each in its smallest cell, at chemical potentials midway between those of the film's equilibria with its two neighbouring solids. In rev-vdW-DF2's tests of this slab with Cl, CO and an adatom, a finer k-mesh than the energies' moved an energy of adsorption by up to 0.008 eV (0.5%), a wider cell (where the site was the same) by 0.005 eV (0.3%), and more held layers by 0.05 eV (3.1%), where the percentages are of those energies' mean size.", "method": "Plane-wave PAW DFT in our DFT code. rev-vdW-DF2 made the structures and vibrations, from starts that learned potentials proposed, and r²SCAN+rVV10, optB88-vdW and RPBE are single points on those structures. optB88-vdW is close kin to rev-vdW-DF2, so their agreement shows little, and RPBE has no dispersion, so it binds large fragments too weakly. A star marks what is adsorbed. Each fragment is alone in its cell on a clean face, where a film that grows is crowded and rough. Energies are electronic, with no zero-point energy unless they say so. The slab is Mo48Si24, with its lowest 32 atoms held, in a cell of 1.35 nm² by 25 Å, with a dipole correction. Its k-mesh is 2×2 shifted for structures and 3×3 shifted for energies, which are extrapolated from a Gaussian smearing of 0.2 eV. Each energy had a search for lower electronic states. rev-vdW-DF2's also tested for a magnet, and the other methods have spin only where it found one. Wavenumbers are with the slab held still, so by the reduced mass the stretch of a bond to one of its atoms is too low, by up to about half where that atom is much the lighter. Reactants and products are each at their lowest found, and apart, from runs that aren't among those timed here. Atoms count as bonded within 1.22 times the sum of their covalent radii plus 0.1 Å, and hollows of different stacking aren't told apart.", "search": "The learned potential PET-MAD began 18 scans and 40 guesses with the bonds half made, and refined the lowest, which it also tried at 24 other places. Another learned potential climbed from 32 copies of the lowest tops. DFT tried 4 of the lowest paths, and a lower one may exist. Moves between sites and conformers are taken to be faster than the step. One calculator jumped between all these structures, which is the likely cause of any warning on its trajectory's energy.", "known_errors": ["Against 15 barriers of small molecules on Ru, Rh, Ir and NiAl, derived from measurements (three are those of functionals that match molecular beams, one of them RPBE), the mean absolute error was 0.41 eV (46% of the mean size) in rev-vdW-DF2, 0.50 (55%) in r²SCAN+rVV10, 0.35 (39%) in optB88-vdW and 0.16 (18%) in RPBE. On average rev-vdW-DF2 put the 7 from the gas 0.56 eV (77%) too low, the 5 splittings on the surface 0.29 eV (31%) too low and the 3 recombinations 0.28 eV (22%) too high. In rev-vdW-DF2, 29 differences between them of over 0.2 eV (0.87 on average) were 58% off, and 86% had the right sign. So rev-vdW-DF2 missed our pass mark (0.2 eV and 25%, with differences under 50% off and 85% right in sign). RPBE met it. Trends between faces are barely tested. No measured case had a halogen, a precursor or a large ligand, or was on Mo or a silicide.", "In all 26 whole reactions that were checked against tabulated enthalpies (of metal halides, carbonyls and RuO₄), all four methods put the way from the gaseous precursor to the film too far uphill, by a mean 1.6 to 1.9 eV a molecule (47% to 57% of the mean size). Their spread doesn't show this error, and how it's shared among the steps is unknown.", "A random 162 steps were searched again on PET-MAD alone, about three times as hard and from another seed. In rev-vdW-DF2 its top was over 0.1 eV lower (about 14% of a typical barrier) in 24, and that much higher in 11. Only 10 of the lower ones were converged saddles that lead to the products, and those were at most 0.5 eV lower.", "As a test of the program alone, VASP made r²SCAN+rVV10 single points on the same structures for 1099 steps of smaller fragments without spin. Its barriers differed from our DFT code's by a mean 0.004 eV (0.6% of their mean size), and by at most 0.03."], "outcome": "The top is a saddle that was converged on DFT's forces, with a negative curvature along its mode. DFT relaxations from its two sides gave the structures before and after it. Those could stop at 0.05 eV/Å, so either may be a shelf and no true minimum. The Mo–C distance is already 2.77 Å in the minimum before this saddle, which is past what counts as a bond. DFT also followed that first stretch, and its top lies 0.20 eV lower in rev-vdW-DF2, though that is no converged saddle.", "top_above_the_reactants_eV": {"rev-vdW-DF2": 1.1, "r²SCAN+rVV10": 1.28, "optB88-vdW": 1.08, "RPBE": 1.16, "range": "0.20 eV, 17% of their mean size (0.20 eV without RPBE)"}, "reaction_energy_eV": {"rev-vdW-DF2": 0.43, "r²SCAN+rVV10": 0.6, "optB88-vdW": 0.4, "RPBE": 0.43, "range": "0.20 eV, 43% of their mean size (0.20 eV without RPBE)", "signs": "agree"}, "rates": {"about": "By transition-state theory, at kT/h over the highest in free energy of the top and the two sides, with no tunnelling, diffusion or count of equivalent paths. Where two fragments meet, a constant is per site, and is to be multiplied by both coverages. The adsorbate's atoms vibrate harmonically on a rigid slab, with imaginary modes and those under 50 cm⁻¹ raised to that, which understates the entropy of what is loosely bound.", "°C": [200, 300, 400], "forward": {"rev-vdW-DF2_zero_point_change_to_the_top_eV": -0.03, "rev-vdW-DF2_prefactor_over_the_top_at_300_°C_per_s": "4.4e+12", "log10_rate_constant_per_s": {"rev-vdW-DF2": [1.2, 3.2, 4.6], "r²SCAN+rVV10": [-0.7, 1.7, 3.3], "optB88-vdW": [1.4, 3.4, 4.8], "RPBE": [0.5, 2.7, 4.2], "range": [2.1, 1.7, 1.5], "range_without_RPBE": [2.1, 1.7, 1.5]}}, "backward": {"rev-vdW-DF2_zero_point_change_to_the_top_eV": -0.04, "rev-vdW-DF2_prefactor_over_the_top_at_300_°C_per_s": "2.5e+12", "log10_rate_constant_per_s": {"rev-vdW-DF2": [5.6, 6.8, 7.6], "r²SCAN+rVV10": [5.5, 6.7, 7.6], "optB88-vdW": [5.5, 6.7, 7.6], "RPBE": [5.0, 6.3, 7.3], "range": [0.6, 0.5, 0.3], "range_without_RPBE": [0.1, 0.1, 0.0]}}}, "in_rev-vdW-DF2": {"apart": {"Mo((CH3)3CN)*": "Mo to 3 Mo and 2 Si; N to 1 Mo and 1 Si", "Mo*": "Mo to 3 Mo and 3 Si", "(CH3)3CN*": "N to 2 Mo and 1 Si"}, "along_the_path": {"before": {"eV_against_the_top_on_the_structures_mesh": -0.2, "parting_Mo1–C11_Å": 2.77, "bonded": "Mo to 3 Mo and 2 Si; N to 2 Mo and 1 Si"}, "top": {"eV_against_the_top_on_the_structures_mesh": 0.0, "parting_Mo1–C11_Å": 2.82, "bonded": "Mo to 3 Mo and 3 Si; N to 1 Mo and 1 Si"}, "after": {"eV_against_the_top_on_the_structures_mesh": -0.73, "parting_Mo1–C11_Å": 3.93, "bonded": "Mo to 3 Mo and 3 Si; N to 2 Mo and 1 Si"}}, "at_the_top": {"bonds_to_the_slab_Å": {"Mo1–Mo(s)": [2.38, 2.75, 2.8], "Mo1–Si(s)": [2.54, 2.66, 2.78], "N15–Si(s)": [1.78], "N15–Mo(s)": [2.08]}, "own_bonds_Å": {"C2–C6": 1.53, "C6–C7": 1.54, "C6–C11": 1.54, "C6–N15": 1.47}, "bader_charge_e": -0.9, "bader_charges_e": {"Mo1": 0.21, "C2": 0.02, "C6": 0.37, "C7": 0.02, "C11": -0.03, "N15": -1.47}, "work_function_eV": {"clean": 4.7, "with_it": 3.95}, "d_band_centre_of_the_bonded_atoms_when_clean_eV": -0.34, "largest_move_of_a_slab_atom_Å": 0.2, "wavenumbers_cm-1": "60i 68 85 92 103 154 189 216 253 256 298 327 350 385 458 491 577 768 876 898 932 956 988 1012 1147 1178 1202 1294 1342 1363 1408 1423 1429 1432 1440 1457 2783 2843 2927 2929 2989 2996 3002 3008 3013", "structure_Å": "Mo1 0.00 0.00 0.82; C2 3.56 2.13 3.08; H3 2.88 2.91 2.71; H4 3.57 2.15 4.18; H5 4.57 2.35 2.72; C6 3.12 0.75 2.58; C7 4.05 -0.34 3.16; H8 5.08 -0.17 2.82; H9 3.73 -1.34 2.82; H10 4.03 -0.32 4.26; C11 1.67 0.47 3.04; H12 1.56 0.54 4.13; H13 1.37 -0.56 2.76; H14 0.99 1.24 2.60; N15 3.20 0.68 1.11; Mo(s) 0.66 -1.31 -1.57; Mo(s) -1.35 0.13 -1.57; Mo(s) 1.14 1.50 -0.63; Si(s) 2.60 -0.62 0.06; Si(s) -1.27 2.23 0.13; Si(s) -1.34 -2.03 0.10; Mo(s) 4.18 1.63 -0.45"}}, "run_times": ["a search for a fragment's poses with the learned potential PET-MAD (87 atoms): 633 s on 16 vCPUs (AMD EPYC).", "a search for a step's saddles with the learned potential PET-MAD (87 atoms): 983 s on 16 vCPUs (AMD EPYC).", "rev-vdW-DF2 search for a saddle and its ends in our DFT code, with the learned potential PET-MAD choosing the steps, 3 runs (87 atoms): 1,535 to 3,171 s each on 16 vCPUs (AMD EPYC, Intel Xeon).", "rev-vdW-DF2 relaxation of a slab in our DFT code (72 atoms): 31 s on 16 vCPUs (AMD EPYC).", "rev-vdW-DF2 single point on a slab in our DFT code, with a search for lower electronic states, 3 runs (72 to 87 atoms): 15 to 1,079 s each on 16 vCPUs (AMD EPYC, Intel Xeon).", "r²SCAN+rVV10 single point on a slab in our DFT code, with a search for lower electronic states, 2 runs (72 to 87 atoms): 108 to 196 s each on 16 vCPUs (AMD EPYC).", "optB88-vdW single point on a slab in our DFT code, with a search for lower electronic states, 2 runs (72 to 87 atoms): 43 to 83 s each on 16 vCPUs (AMD EPYC, Intel Xeon).", "RPBE single point on a slab in our DFT code, with a search for lower electronic states, 2 runs (72 to 87 atoms): 35 to 41 s each on 16 vCPUs (AMD EPYC).", "searches for saddles and their ends with a learned potential, and not DFT (87 atoms): 26 s on one shared H100.", "rev-vdW-DF2 force constants of an adsorbate by finite differences in our DFT code, 3 runs (87 atoms): 1,170 to 1,466 s each on 16 vCPUs (Intel Xeon)."]}